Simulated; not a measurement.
{"formula": "CaRhIrSn2", "space_group": "P4/nmm", "property": "Bader charges", "method": {"name": "r²SCAN, with Bader's analysis of the density", "program": "our DFT code", "known_error": "In our tests on over 100 crystals, our DFT code's and VASP's mean charges of an element differed by 0.01 e in the median, and by about 0.3 e at most, in perchlorates, where our DFT code's match a calculation with all the electrons."}, "notes": ["Sites are numbered by element in the order of the structure's list, and are given only where an element's atoms differ by 0.05 e or more.", "A Bader charge is not an oxidation state: in a salt it's usually smaller, and in an alloy it also counts how the atoms share the space.", "Our own script averages the atoms' charges, and gives any maximum of the density on a bond between two like atoms of a non-metal or metalloid to those atoms.", "Electrons between the atoms, as in an electride, count as an atom's unless the density has a maximum there.", "The values leave out spin–orbit coupling."], "values": {"mean_charges_e": {"Ca": 1.47, "Rh": -0.81, "Ir": -1.56, "Sn": 0.45}, "charges_of_unlike_sites_e": {"Sn1": 0.58, "Sn2": 0.32}, "mean_basin_volumes_Å3": {"Ca": 14.5, "Rh": 22.7, "Ir": 28.6, "Sn": 20.8}}, "structure": {"origin_choice": 2, "cell": {"a": 4.464, "c": 10.766}, "sites": [["Ca", "2c", 0.25, 0.25, 0.2441], ["Rh", "2a", 0.75, 0.25, 0], ["Ir", "2c", 0.25, 0.25, 0.6338], ["Sn", "2b", 0.75, 0.25, 0.5], ["Sn", "2c", 0.25, 0.25, 0.8744]], "relaxed_in": "r²SCAN", "starting_structure": "a calculated one from the Open Quantum Materials Database"}, "ground_state": {"method": "r²SCAN", "program": "our DFT code", "energy_above_hull_meV_per_atom": 11, "magnetic_order": "none"}, "run_times": {"this_property": ["Our DFT code, r²SCAN single point with Bader charges (10 atoms, 384 k-points): 33 s on 4 vCPUs (AMD EPYC)."]}}